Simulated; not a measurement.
{"formula": "CuInZrSe3", "space_group": "Cmcm", "property": "point defect", "of": {"defect": "In on Cu's site"}, "method": {"name": "r²SCAN supercell at one k-point, searched from several starting structures in PBEsol, corrected for its size, and set against HSE06's band edges", "program": "VASP 6.6.1, with our DFT code for the band edges and the permittivity, and pydefect 0.10.1 for the correction"}, "notes": ["Only the nearest neighbours are listed, so longer bonds may be left out.", "The remaining notes are on the crystal's structure and ground state.", "r²SCAN puts Cu's and Ag's filled d levels too high, so such a compound's gap is typically 0.6 to 1.1 eV too narrow, and can close."], "caution": "Some of these results are doubtful; see the notes after them.", "structure": {"cell": {"a": 3.845, "b": 14.425, "c": 10.137}, "sites": [["Cu", "4c", 0, 0.4647, 0.25], ["In", "4c", 0, 0.749, 0.25], ["Zr", "4a", 0, 0, 0], ["Se", "4c", 0, 0.0691, 0.25], ["Se", "8f", 0, 0.3716, 0.0532]], "relaxed_in": "r²SCAN", "starting_structure": "a calculated one from the Alexandria database"}, "values": {"host_band_gap_eV": 0.79, "stable_charges": [2, 1, 0], "further_charges_may_be_stable": true, "transition_levels": [{"charges": "+2/+1", "above_valence_band_eV": 0.78, "below_conduction_band_eV": 0.01, "kind": "shallow donor"}, {"charges": "+1/0", "above_valence_band_eV": 0.79, "below_conduction_band_eV": 0.0, "kind": "shallow donor"}], "formation_energy_with_fermi_level_at_valence_band_top_eV": {"+2": 0.03, "+1": 0.8, "0": 1.59}, "formation_energy_with_fermi_level_in_mid_gap_eV": 0.81, "growth_for_these_energies": {"favours_the_defect": "most", "chemical_potentials_from_elements_at_0_K_eV": {"In": -0.13, "Cu": 0.0}, "in_equilibrium_with": ["the phases into which the crystal would decompose, in its place", "elemental Cu", "solid Cu₇In₃ from the Materials Project"]}, "opposite_growth": {"chemical_potentials_from_elements_at_0_K_eV": {"In": -0.49, "Cu": 0.0}, "in_equilibrium_with": ["the phases into which the crystal would decompose, in its place", "solid InSe from the Materials Project", "solid CuInSe₂ from the Materials Project"], "adds_to_formation_energy_eV": 0.36}}, "ground_state": {"method": "r²SCAN", "program": "our DFT code", "energy_above_hull_meV_per_atom": 51, "magnetic_order": "none"}, "notes_on_the_results": {"notes": ["Charges from +2 to 0 were calculated, in a supercell of 60 atoms whose images lie 10.1 Å apart. There, at one mean-value k-point, away from Γ, VASP relaxed ten defect structures with PBEsol, and then, with r²SCAN, the best at each charge that the defect held. A relaxation stops, often at its first step in the second functional, once it is predicted to gain under 4 meV more in the first or 8 meV in the second, and that gain is counted. One that runs out of steps may have up to 50 meV left. The size correction (after Kumagai and Oba) uses a static permittivity of 40 to 75 by axis, from our DFT code's perturbation theory with r²SCAN. That functional gives this crystal a direct gap of only 0.44 eV, so the permittivity is a rough one, from a coarse k-mesh that avoids the points of high symmetry.", "Aligned by the mean electrostatic potential, HSE06's valence-band top lies 0.23 eV below r²SCAN's, and its conduction-band bottom 0.11 eV above r²SCAN's, whose gap is 0.44 eV with the supercell's settings. Unless it is said below, a deep level stays put while those edges move, so its depth changes by that edge's shift.", "The level (+2/+1) is shallow: no deeper state of its electron was found by a search that began in PBEsol, and a hydrogen-like model with a calculated band mass of 0.51 free-electron masses binds it by under 0.01 eV. The level (+1/0) is shallow: no deeper state of its electron was found by a search that began in PBEsol, and a hydrogen-like model with a calculated band mass of 0.51 free-electron masses binds it by under 0.01 eV.", "At a charge of +2, it has 4 Se at 2.53 to 2.59 Å, where Cu had 4 Se at 2.40 to 2.44 Å.", "These energies put the crystal 51 meV per atom above its competing phases of other formulas, so it is taken as level with them, which narrows the chemical potentials' range or fixes them.", "No run was made at a negative charge, since the search stops where PBEsol shows no level of the defect's own for more electrons, so such a state isn't ruled out.", "No growth is in equilibrium with so unstable a crystal. Its own atoms' chemical potentials are on average 0.05 eV higher than those that are used, and one element's may be many times that, which would shift the formation energies, but not the levels."], "on_the_method": {"known_error": "This sort of defect wasn't checked systematically, but donors' levels deeper than 0.1 eV were 0.4 eV from measured ones on average, and anion vacancies' 0.6 eV; formation energies were 0.5 eV off for Schottky and Frenkel pairs, nearly all in halides, and a like calculation of neutral oxygen vacancies was 0.8 eV off."}}, "run_times": {"this_property": ["Our DFT code, r²SCAN single point, 2 runs (12 atoms): 12 s (48 k-points) and 21 s (144 k-points) on 4 vCPUs (AMD EPYC).", "Our DFT code, HSE06 single point with band energies (12 atoms, 81 k-points, bands at 4 k-points): 4.2 min on 16 vCPUs (AMD EPYC).", "Our DFT code, HSE06 single point (12 atoms, 81 k-points): 1.8 min on 16 vCPUs (AMD EPYC).", "Our DFT code, r²SCAN single point with band energies (12 atoms, 80 k-points, bands at 4 k-points): 17 s on 4 vCPUs (AMD EPYC).", "Our DFT code, r²SCAN DFPT permittivity and Born charges with their ground state (12 atoms, 48 k-points): 4.4 min on 16 vCPUs (AMD EPYC).", "Our DFT code, r²SCAN DFPT Γ-point phonons with their ground state (12 atoms, 48 k-points): 22 min on 16 vCPUs (AMD EPYC).", "pydefect, finite-size charge corrections, 6 runs: 2 to 3 s each on 4 vCPUs (AMD EPYC), summing to 15 s.", "Its runs, timed or not, include those on the perfect crystal, and any on an element, but not those behind its hull of competing phases."]}}